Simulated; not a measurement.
{"formula": "CoAs3", "space_group": "Im-3", "property": "a first look at the phonon spectrum and its stability", "method": {"name": "harmonic phonons in a learned potential, starting from the crystal as relaxed in r²SCAN", "program": "the learned potential PET-OMAD", "settings": {"potential": "PET-OMAD"}, "run_in": "PET-OMAD", "by_quantity": ["standard entropy: PET-OMAD, harmonic, on a structure that the potential relaxed and DFT didn't, at 298 K", "heat capacity: PET-OMAD, harmonic, at constant volume, on a structure that the potential relaxed and DFT didn't, at 298 K", "highest phonon at Γ without LO–TO splitting: PET-OMAD, harmonic, on a structure that the potential relaxed and DFT didn't"], "in_general": "The potential, and not DFT, relaxes the crystal. Force constants come from moving each atom in a supercell. A potential has no electric fields or spins, so the LO–TO splitting is missing. In PET-MAD, 14 of 217 non-magnetic crystals known at room temperature have imaginary modes, and nine in ten of the stable ones' entropies lie within 8% of measured ones (CRC Handbook; Robie and Hemingway, 1995). The potential gives the forces, and no DFT is run. Our own scripts relax the crystal, and find the force constants and frequencies at the calculated wavevectors. phonopy interpolates, and the scripts sum over its modes."}, "notes": ["Dispersion: every mode's frequency in cm⁻¹ along three lines from Γ, in the reciprocal axes of the conventional cell, up to the wave that doubles the primitive cell. A point with * is interpolated."], "values": {"has_no_imaginary_phonon_by_a_learned_potential": true, "lowest_optical_phonon_at_Γ_(negative_if_imaginary)_by_a_learned_potential_in_cm⁻¹": 122, "highest_phonon_at_Γ_without_the_LO_shift_by_a_learned_potential_in_cm⁻¹": 321, "lowest_phonon_among_the_waves_that_double_the_cell_(negative_if_imaginary)_by_a_learned_potential_in_cm⁻¹": 87, "most_imaginary_phonon_(negative_or_0_if_there_is_none)_by_a_learned_potential_in_cm⁻¹": 0, "top_of_the_phonon_spectrum_by_a_learned_potential_in_cm⁻¹": 340, "mean_phonon_frequency_by_a_learned_potential_in_cm⁻¹": 216, "ratio_of_the_lowest_phonon_gap's_upper_edge_to_its_lower_(1_if_there_is_no_gap)_by_a_learned_potential": 1, "zero-point_energy_by_a_learned_potential_in_meV_per_atom": 40.3, "vibrational_entropy_at_298_K_by_a_learned_potential_in_J/(K·mol_of_atoms)": 26.8, "harmonic_heat_capacity_at_298_K_by_a_learned_potential_in_J/(K·mol_of_atoms)": 22.6}, "structure": {"cell": {"a": 8.201}, "sites": [["Co", "8c", 0.25, 0.25, 0.25], ["As", "24g", 0, 0.1507, 0.3418]], "relaxed_in": "r²SCAN", "starting_structure": "a measured one from the Crystallography Open Database"}, "notes_on_the_results": {"notes": ["Harmonic phonons in the learned potential PET-OMAD, which learned PBEsol, from moving each atom in a supercell at least 16 Å across. The potential itself relaxed the crystal, to 17.02 Å³ per atom, and every value here is for that structure, which DFT didn't relax. The potential has no electric fields, so a polar insulator's LO–TO splitting is missing, and the top of its spectrum may be too low.", "Stability: no mode is imaginary at the wavevectors that were calculated, and the interpolation finds none between them, though it can miss a weak instability to a uniform strain.", "At Γ the optical modes are at 122 (×3), 124 (×3), 162, 167 (×3), 172 (×3), 186 (×2), 193 (×2), 209 (×3), 211, 218 (×3), 242 (×3), 252, 258 (×3), 269 (×2), 294 (×3), 305 (×3), 306, 320 (×2) and 321 (×3) cm⁻¹. The whole spectrum's top is 340 cm⁻¹.", "On the zone's boundary, where a wave doubles the cell, the lowest mode at each point is 87 cm⁻¹ at N and 93 cm⁻¹ at H. The softest has 91% of its kinetic energy on As, and moves the atoms mostly across the wavevector. As moves furthest.", "The spectrum has no gap wider than 6 cm⁻¹.", "The mean frequency is 216 cm⁻¹. By element it is 273 for Co and 197 for As. At 298 K the root-mean-square displacement along one axis is 0.055 Å for Co and 0.064 Å for As.", "The zero-point energy is 40.3 meV per atom, and the vibrational free energy, with it, is 2 meV per atom at 298 K, −111 at 600 K and −318 at 1000 K. At 298 K the entropy is 26.8 and the heat capacity at constant volume 22.6 J/(K·mol of atoms), which is 91% of 3R. These leave out anharmonicity, thermal expansion and any part of the electrons or spins.", "Along (ζ, 0, 0), ζ = 0: 0 (×3), 122 (×3), 124 (×3), 162, 167 (×3), 172 (×3), 186 (×2), 193 (×2), 209 (×3), 211, 218 (×3), 242 (×3), 252, 258 (×3), 269 (×2), 294 (×3), 305 (×3), 306, 320 (×2), 321 (×3); ζ = 1/2: 67, 69, 106, 109, 109, 118, 129, 130, 132, 143, 154, 162, 165, 168, 170, 174, 186, 187, 191, 193, 203, 204, 212, 212, 216, 218, 226, 237, 238, 239, 250, 257, 257, 258, 266, 270, 291, 298, 301, 302, 309, 312, 312, 319, 323, 323, 325, 336; ζ = 1: 93 (×3), 121 (×3), 128 (×3), 135 (×3), 168 (×3), 187 (×2), 189 (×3), 202, 210 (×3), 232 (×2), 233 (×3), 239, 240 (×2), 262 (×3), 286 (×3), 287, 306 (×3), 313, 324 (×3), 339 (×2).", "Along (ζ, ζ, 0), ζ = 0: as above; ζ = 1/4*: 50, 56, 83, 114, 115, 119, 124, 128, 128, 156, 158, 160, 165, 168, 171, 174, 189, 195, 197, 198, 201, 207, 209, 210 (×2), 215, 221, 229, 243, 247, 253, 255, 257, 263, 264, 266, 297, 300, 301, 304, 307, 309, 313, 317, 320, 323, 324, 329; ζ = 1/2: 87, 88, 94, 107, 113, 122, 129, 130, 133, 149, 152, 160, 167, 169, 173, 176, 182, 183, 190, 197, 204, 206, 207, 207, 208, 216, 220, 222, 244, 249 (×2), 253, 261, 262, 265, 267, 298, 301, 302, 305, 310, 311, 313, 317, 319, 324, 330, 339.", "Along (ζ, ζ, ζ), ζ = 0: as above; ζ = 1/2: 91 (×2), 111 (×3), 130 (×3), 140 (×3), 143, 183 (×3), 186 (×2), 187, 190 (×3), 202 (×3), 216 (×3), 224 (×3), 264, 264 (×2), 266 (×3), 299 (×3), 313 (×2), 314, 314 (×3), 331 (×3); ζ = 1: 93 (×3), 121 (×3), 128 (×3), 135 (×3), 168 (×3), 187 (×2), 189 (×3), 202, 210 (×3), 232 (×2), 233 (×3), 239, 240 (×2), 262 (×3), 286 (×3), 287, 306 (×3), 313, 324 (×3), 339 (×2)."]}, "run_times": {"this_calculation": ["The learned potential PET-OMAD, relaxation, and finite-displacement phonons in a supercell (256 atoms, 96 displacements): 61 s on 4 vCPUs (AMD EPYC).", "phonopy, phonon spectrum and thermal properties from given force constants (16 atoms): 1 s on 4 vCPUs (AMD EPYC).", "phonopy, phonon dispersion from given force constants (16 atoms): 1 s on 4 vCPUs (AMD EPYC).", "Together these used 4.2 vCPU-minutes."]}}